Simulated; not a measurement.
{"formula": "K2ThTe3O12", "space_group": "Pnma", "property": "band gap", "method": {"name": "HSE06, without phonons or spin–orbit coupling, but for the values that name the coupling", "program": "dft", "known_error": "In our tests on 150 semiconductors to which it gave 1 to 4 eV, HSE06 missed the measured gap by 0.3 eV on average, and was up to about 1 eV too narrow in ionic ones."}, "notes": ["The change that spin–orbit coupling makes to the gap is from HSE06 made self-consistent with it."], "structure": {"cell": {"a": 11.541, "b": 7.353, "c": 12.456}, "sites": [["K", "4c", 0.0466, 0.25, 0.0802], ["K", "4c", 0.4393, 0.25, 0.1069], ["Th", "4c", 0.4884, 0.25, 0.7363], ["Te", "4c", 0.1989, 0.25, 0.5764], ["Te", "8d", 0.2446, 0.5031, 0.8313], ["O", "4c", 0.0373, 0.25, 0.5789], ["O", "4c", 0.3014, 0.25, 0.8485], ["O", "4c", 0.3078, 0.25, 0.3033], ["O", "4c", 0.3583, 0.25, 0.5925], ["O", "8d", 0.0975, 0.0539, 0.8836], ["O", "8d", 0.1094, 0.0351, 0.2692], ["O", "8d", 0.1735, 0.0642, 0.6915], ["O", "8d", 0.1953, 0.0526, 0.4737]], "relaxed_in": "r²SCAN", "starting_structure": "a measured one from the Crystallography Open Database"}, "values": {"band_gap_eV": 3.67, "gap_type": "direct", "valence_top_at": "Γ", "conduction_bottom_at": "Γ", "least_direct_gap_eV": 3.67, "band_gap_with_spin_orbit_eV": 3.67, "least_direct_gap_with_spin_orbit_eV": 3.67}, "ground_state": {"method": "r²SCAN", "program": "dft", "energy_above_hull_meV_per_atom": 0, "band_gap_eV": 2.62, "band_gap_with_spin_orbit_eV": 2.62, "magnetic_order": "none"}, "run_times": {"this_property": ["HSE06 single point with band energies (72 atoms, 4 k-points, bands at 6 k-points): 96 s on 32 vCPUs (Intel Xeon).", "HSE06 single point (72 atoms, 4 k-points): 37 s on 32 vCPUs (Intel Xeon).", "HSE06+SOC single point (72 atoms, 4 k-points): 5.0 min on 32 vCPUs (Intel Xeon).", "Together these used 3.9 vCPU-hours."]}}